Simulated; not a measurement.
{"formula": "AlTi2V2N3", "space_group": "P6_3/mmc", "property": "magnetic ground state among collinear orders", "method": {"name": "r²SCAN", "program": "dft", "known_error": "On metals of V to Ni other than oxides and halides in our tests, it told rightly whether a magnet has a net moment or is an antiferromagnet in 82 of 96, made strong magnets' net moments 14% too large on average, and gave moments to 13 of 22 that have no magnetic order. Its competing phases and elements may have used any of our builds. Put on one zero, their energies agreed within 0.13 meV per atom in nine of ten, but about one magnetic run in fifty ended in another state."}, "notes": ["The moments are spins alone, and a site's is that within a sphere whose radius is about 0.4 of its atom's shortest bond.", "Plain r²SCAN's moments in the antiferromagnetic metals that we tested were about right where the measured ones are large, but 1 to 2 μB too high where those are about 2 μB or less. Plain r²SCAN also gives moments, small or large, to many metals that have no magnetic order."], "caution": "Some of these results are doubtful; see the notes after them.", "values": {"magnetic_order": "antiferromagnetic", "kind_of_order_is_decided_in_this_method": true, "net_moment_μB_per_formula_unit": 0.0, "site_moments_μB": {"Ti": [0.14, -0.14], "V": [0.92, -0.92]}, "list_of_orders": [{"order": "the ground state's order (spins opposed in 2/3 of the V–V pairs at 2.94 Å, none at 4.37 Å and all at 7.06 Å)", "energy_meV_per_magnetic_atom": -48}, {"order": "spins opposed in 2/3 of the V–V pairs at 2.94 Å, none at 4.37 Å and none at 7.06 Å", "energy_meV_per_magnetic_atom": -42}, {"order": "spins opposed in none of the V–V pairs at 2.94 Å, none at 4.37 Å and all at 7.06 Å (0.7 μB on V)", "energy_meV_per_magnetic_atom": -2.4}, {"order": "parallel spins (0.6 μB on V)", "energy_meV_per_magnetic_atom": 0}]}, "structure": {"cell": {"a": 2.946, "c": 22.895}, "sites": [["Al", "2c", "1/3", "2/3", 0.25], ["Ti", "4f", "1/3", "2/3", 0.0557], ["V", "4e", 0, 0, 0.1548], ["N", "2a", 0, 0, 0], ["N", "4f", "1/3", "2/3", 0.6078]], "relaxed_in": "r²SCAN", "starting_structure": "a calculated one, made by putting other elements into a structure from the Materials Project or the Crystallography Open Database and relaxing it with the learned potential PET-OMat"}, "ground_state": {"method": "r²SCAN", "program": "dft", "energy_above_hull_meV_per_atom": 11}, "notes_on_the_results": {"notes": ["By their coarse meshes of k-points, the list's energies can be several meV off.", "Spins are opposed in 2/3 of the V–V pairs at 2.95 Å. The spins form (102) layers 0.9 to 1.5 Å apart, two up and two down.", "This is the lowest state found from ten collinear starts. The list's distances and energies, per V, are from rougher runs with fewer k-points, on the structure relaxed from parallel spins. With the two compared states relaxed and with the full k-points, this state lies 53 meV per V below parallel spins. The list leaves out further states, from +19.5 up.", "In its magnetic order, a distortion shifts atoms by up to 0.02 Å, which is averaged out in the structure that is given."]}}